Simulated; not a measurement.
{"formula": "MgNiRh2B", "space_group": "P4/mmm", "property": "orbital make-up of the electronic states", "method": {"name": "r²SCAN, with Löwdin's projections of the states", "program": "our DFT code", "known_error": "In our tests on 61 crystals, our DFT code and VASP agreed within 0.05 eV on a centre and 1 point on a share nine times in ten, but another choice of orbitals often changes a share by 10 to 60% of itself, and typically moves a centre by 0.1 eV, or by 0.3 for an early metal's d and 0.7 for a metal's p."}, "notes": ["Our DFT code projects the states on free atoms' orbitals, made orthogonal by Löwdin's method, and our own script averages over energy, so counts and shares are approximate.", "A shell's centre is the mean energy of the middle 80% of its filled states, over all its element's atoms, and its marks are the means around their 10% and 90% points. Its count includes its share of the bonds, so a formally empty shell has one too.", "Energies are from the Fermi level, and states are counted down to −12 eV, or −17 for B 2p. A shell may have gaps between its marks, so its centre is a mean and needn't be a level. Weight in a distant band can pull a mark far out, and the centre too.", "Densities of states are of both spins, and are converged to about 5%, except beside narrow peaks and in dips. Those at the Fermi level are averaged over about 0.1 eV, so beside a steep edge they take in its tail.", "The rest of the states lies in shells that aren't named, such as most elements' outer s, or in no orbital, as between the atoms. Most metals' empty p shells aren't projected on, so their neighbours' counts and shares take in part of that weight.", "The remaining notes are on the crystal's structure and ground state.", "r²SCAN can give a metal moments that are too large, or that the real one lacks, and can choose the wrong order."], "values": {"filled_shells": {"Ni 3d": {"electrons_per_atom": 8.8, "centre_eV": -1.93, "lower_mark_eV": -3.9, "upper_mark_eV": -0.6}, "Rh 4d": {"electrons_per_atom": 8.4, "centre_eV": -2.48, "lower_mark_eV": -5.0, "upper_mark_eV": -0.7}, "B 2p": {"electrons_per_atom": 2.6, "centre_eV": -4.45, "lower_mark_eV": -6.2, "upper_mark_eV": -1.4}}, "states_at_the_fermi_level_per_eV_per_atom": 0.41, "mean_states_per_eV_per_atom_in_ranges_from_the_fermi_level": {"−1.5 to 0 eV": 1.27, "−0.3 to 0 eV": 0.54, "0 to 0.3 eV": 0.48, "0 to 1.5 eV": 0.29}, "shares_at_the_fermi_level_percent": {"Rh 4d": 54, "Ni 3d": 34, "B 2p": 2, "the rest": 11}, "states_at_the_fermi_level_per_eV_per_atom_of_its_element": {"Ni 3d": 0.7, "Rh 4d": 0.56, "B 2p": 0.044}}, "structure": {"cell": {"a": 4.073, "c": 3.836}, "sites": [["Mg", "1a", 0, 0, 0], ["Ni", "1c", 0.5, 0.5, 0], ["Rh", "2e", 0, 0.5, 0.5], ["B", "1d", 0.5, 0.5, 0.5]], "relaxed_in": "r²SCAN", "starting_structure": "a calculated one from the Alexandria database"}, "ground_state": {"method": "r²SCAN", "program": "our DFT code", "energy_above_hull_meV_per_atom": 77, "magnetic_order": "ferromagnetic"}, "notes_on_the_results": {"notes": ["Within 1.5 eV of the Fermi level the density of states, per eV and atom and averaged over about 0.1 eV, is highest (1.75) at −0.95 eV. Within 1.5 eV of the Fermi level it is lowest (0.097) at +0.55 eV."]}, "run_times": {"this_property": ["Our DFT code, r²SCAN single point with density of states (5 atoms, 9×9×9 k-mesh, 4,352-point k-mesh for the density of states, spin-polarised): 17 s on 16 vCPUs (AMD EPYC)."]}}